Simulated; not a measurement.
{"film": "Pt", "face": "Pt(111)", "precursor": "Pt(acac)2", "co_reactants": ["O2"], "abbreviations": {"Hacac": "acetylacetone (enol), C5H8O2", "acac": "acetylacetonate, C5H7O2"}, "about": "A calculated cycle of thermal atomic layer deposition (ALD), in growth on one face of the film itself, so it says nothing of nucleation on another material. Its values are calculated, and use a measurement only where they say so. The precursor and the process may never have been tried, and volatility wasn't calculated. * marks an adsorbed species, (g) a gas and (s) a solid. Formulas show which atoms are joined, and no multiple bonds.", "caveat": "In rev-vdW-DF2's tests of this slab with Cl, CO and an adatom, a finer k-mesh than the energies' moved an energy of adsorption by up to 0.02 eV (1.5%), a wider cell (where the site was the same) by 0.03 eV (1.7%), and more held layers by 0.04 eV (2.7%), where the percentages are of those energies' mean size.", "series": ["Thermal ALD on Pt(111) with O2, in which the metal's precursor changes", "Thermal ALD on Pt(111) from Pt(acac)2, in which the co-reactant changes", "Thermal ALD from Pt(acac)2 and O2, in which the film or its face changes"], "conditions": "Pt(acac)2 at 10 Pa for 2 s, then O2 at 100 Pa for 10 s, each followed by 5 s in vacuum.", "method": {"slab": "The slab was cut from the crystal at rev-vdW-DF2's lattice (a = 3.954 Å), and is 6.8 Å thick, with its lowest 50% of atoms held.", "dft": "Plane-wave PAW DFT in our DFT code. Each adsorbed fragment and each step was calculated alone on a slab about 11 to 14 Å wide. Learned potentials proposed poses and paths, and rev-vdW-DF2 gave the structures and the adsorbates' harmonic vibrations. r²SCAN+rVV10, optB88-vdW and RPBE are single points on those. optB88-vdW is close kin to rev-vdW-DF2, so their agreement shows little. RPBE has no dispersion, and can leave a molecule unbound on those structures, which acts as a false barrier to its landing, so its kinetics means little for bulky precursors.", "network": "The steps were listed by rule: the loss of each ligand, the scissions of small fragments, chosen transfers of H and of ligands, and the ways to volatile products. A step outside that list may be faster. A metal complex or silane that any of our cycles doses is taken only in the pose in which it lands, even where a step makes it on the face. Some have a form that is lower by 0.2 to about 2 eV, so such a step can be far too slow. A larger ligand breaks down only by the one or two routes that a rough search with the learned potential PET-MAD found easiest, and takes H in one order. That choice matters: for one Ru precursor, adding other cycles' carbon fragments cut the growth 7 to 600 times, and the precursor's own deposition thousands of times.", "rates": "Harmonic transition-state theory, on the adsorbates' own modes less a saddle's lowest, with those under 50 cm⁻¹ raised to that, and ideal gases with their full entropy. There's no tunnelling, and equivalent paths count once. Diffusion and a molecule's landing in its adsorbed state are assumed to have no barrier. An atom joins or leaves a solid, with no barrier, as a bare adatom. On a flat face a lone one usually lies well above the solid, so the last ligand may leave more easily at a real step or island. A metal atom can also do so with one of the face's O, as at a kink, and in a further run with one halogen. Either can give etching, which may or may not be real. Where DFT's layers of a compound film's own elements, or of Al or Zn, gather into islands, atoms also pass straight between those and the solids, which can speed etching as well as growth, though a step's values are a lone adatom's. Other atoms first have to leave theirs.", "simulation": "Our own mean-field rate equations, with 15 sites a nm² and nothing fitted to measurements, ran from the clean face for up to 100 cycles. Residues can go on building up for thousands, so even a growth that isn't marked as still changing may later fall, or stop. By-products never return, one with a metal, Si or B but no C or H leaves no faster than its vapour pressure in that functional allows (where it isn't also a reactant, and the calculated solids and 100 Pa of O2 can make it up; RPBE's is often many powers of ten above the others', and can give false etching), and the face keeps its structure. In a cycle, residues stay on top and block the face, and a solid that their chemical potentials favour is only noted. The precursor was also run by itself, on the steps that all its cycles on this face share, and once more with its metal's carbides, nitrides, oxides and phosphides free to grow and one atomic layer of the film within reach. Any carbon of its own can also become graphite, with no barrier, in a third such run, and in no other. In those three its own O, and its N except on a nitride, are crowded as its other fragments are. No other solid has a surface of its own, so the model can miss the growth of an oxide that ends a real window. The cycles ended sooner only where they repeated exactly, or were very slow to integrate. Any others are marked as still changing if their deposit varied by over 5% plus 0.005 atoms a nm² in the last 30, unless they swing. A swing's mean can depend on the time steps. Bare foreign adatoms that are under 1e-20 a site name no solid, unless the face also holds islands of them, or bare carbon chains.", "crowding": "A fragment's binding weakens as in DFT's layers of it, or of one with the same two or more atoms other than H, and steeply beyond the densest, which a small cell can make too sharp for a large ligand. Any other, and NH3, is raised by the layer's spreading pressure times its van der Waals footprint, and if it's volatile by at most its binding. Any attraction in DFT's layers is left out, unless single atoms gather into islands. A gas with a calculated vapour pressure counts as volatile above 1e-4 Pa, a sharp switch that can itself start or stop the growth. Only this cycle's own layers lend their curves, so another cycle on this face may crowd the same fragment differently. A molecule that may lie on top of the layer takes almost no room, so one that evaporates slowly can pile up past a layer. A metal complex's saddle is raised as its reactants are, and any other by the mean of its two sides. There are no hydrogen bonds between unlike species, so NH3 and H2O are hindered too much. In 5678 of our rev-vdW-DF2 calculations of a fragment or a saddle in a layer of another, made after this rule was chosen, the mean rise was 0.52 eV, and 0.80 eV by this rule, whose mean error was 0.50 eV (77% of the rises' mean size). 40% of those layers were of O, CO, Cl or F, and 75% on pure metals. A full layer can jam, since a step's products need their whole size in it, which can give a false lack of growth. Growth can be very sensitive to those sizes: making one residue 7% smaller cut one cycle's a hundredfold, and giving fragments that differ only in H their own sizes, in place of one, moved some onsets by over 200 K, in several functionals alike. The model also assumes that H crowds only H, that bare metal atoms crowd only each other, that a co-reactant's own O, N, halogen, Si, B, Al or Zn species crowd only each other (but for O beside a halide or oxide precursor), and that all the rest crowd each other. In DFT's layers those groups do crowd each other. The assumption stands in for a real layer's defects and for reactions on top of it, so the groups' amounts can add up to more than a real face holds. One further run has a single group. Where a layer was calculated in two cells, and its lone fragment binds more strongly in the wider one than in the narrower, that gain is left out, as is any smaller repulsion."}, "checks_against_measurements": ["This model missed our pass mark against published processes (70% of each outcome right, and temperatures within 50 K, better than guessing their median and 75% in order). So did an earlier version, whose cases guided its changes. It ran at its own doses, on flat faces, and is fitted to no case, but wasn't built blind to any. Growth counted, self-limited or not, at any temperature that the paper tried, unless one foreign solid stayed favoured. The figures are rev-vdW-DF2's. Its new cases are too few for a pass. Of 6 processes that grew the metal, it grew it in 3, but all of those are just old cases with one more dose. In 6 that grew an oxide or a nitride, it grew no metal, but nothing else either. For 7 precursors, its temperatures of decomposition were a mean 219 K from the published ones (42% of the absolute temperature; +162 K with its sign), or 120 K (23%; +40 K) if their carbon can become graphite, against 85 K for guessing their median. Many of the published ones are only upper bounds, and one is disputed. On the old cases, which are no test of the changes, it grew the metal in 19 of the 24 that did (RPBE in 4, and rev-vdW-DF2 in 2 if every adsorbate crowds every other), and wrongly in 3 of the 11 that didn't. It was off by 78 K (16%; +58 K) in 18 lowest reported temperatures of growth, against 47 K for guessing, and by 267 K (50%; +255 K) in 8 of decomposition, or 126 K (24%; +37 K) with graphite, against 86 K. Temperatures outside 50 to 650 °C count as those ends, and without graphite 9 of the 15 precursors didn't decompose below 650 °C. Most of the processes that grew the metal burn the ligands of Ru, Rh or Ir, and none confirms the model's growth from a chloride, or of a silicide or an aluminide.", "The model also missed our pass mark on published processes for Co, Cu, Ni, Pt, W and four nitrides, with no silicide or aluminide among them. They were listed beforehand, but the model was then changed after runs on closely related cycles, and a few weren't calculated. In rev-vdW-DF2 it grew the metal in 13 of 15 that did (7 if every adsorbate crowds every other, and 4 in RPBE), though two of those were only a Cu precursor's own decomposition. The count stayed at 13 until more of nitrogen's steps were added, which made it 14, but that came after these results had been seen, so the gain is no test. It grew the metal in just 2 of 12 more that had been set aside as poorer tests. It grew a conducting nitride in 2 of 10 that did, and only from 450 °C. Of 28 that gave an oxide, another nitride or nothing, it wrongly grew the conductor in 11 (4 with that crowding), and nothing in 14. With O₂ or O₃ as the only co-reactant, all 12 processes of Co, Cu, Ni and W really gave oxides, but it gave the metal in 7. It was off by a mean 122 K (23% of the absolute temperature; +89 K with its sign) in 11 lowest reported temperatures of growth, most of all on the nitrides, against 79 K for guessing their median. In 11 temperatures of decomposition, many only bounds and none on Cu or Ni, it was off by 264 K (51%; +264 K), or 135 K (26%; +84 K) with graphite, against 66 K. Those figures count as 650 °C the 2 that didn't grow below that, and the 7 that didn't decompose (1 with graphite).", "Against the tabulated enthalpies of 26 whole reactions of 12 precursors (halides, carbonyls and RuO₄), for each molecule of precursor, the mean absolute error was 1.57 eV (47% of the mean size) in rev-vdW-DF2, 1.59 (47%) in r²SCAN+rVV10, 1.94 (57%) in optB88-vdW and 1.76 (52%) in RPBE. Every one was too far uphill in every method, so the methods' spread doesn't show this error. VASP repeated three of them in all but RPBE, and was a further 0.05 to 0.36 eV uphill (2% to 13% of the error). In rev-vdW-DF2, 93 differences between them of over 0.3 eV (5.1 on average) were 15% off, and 95% had the right sign. So rev-vdW-DF2 missed our pass mark (0.5 eV and 15%). For 3 that burn two precursors' ligands, the mean absolute error was 5.53 eV (8.9% of the mean size) in rev-vdW-DF2, 4.46 (7.1%) in r²SCAN+rVV10, 5.67 (9.1%) in optB88-vdW and 4.88 (7.8%) in RPBE. So rev-vdW-DF2 missed our pass mark (the same).", "Against 15 barriers of small molecules on Ru, Rh, Ir and NiAl, derived from measurements (three are those of functionals that match molecular beams, one of them RPBE), the mean absolute error was 0.41 eV (46% of the mean size) in rev-vdW-DF2, 0.50 (55%) in r²SCAN+rVV10, 0.35 (39%) in optB88-vdW and 0.16 (18%) in RPBE. On average rev-vdW-DF2 put the 7 from the gas 0.56 eV (77%) too low, the 5 splittings on the surface 0.29 eV (31%) too low and the 3 recombinations 0.28 eV (22%) too high. In rev-vdW-DF2, 29 differences between them of over 0.2 eV (0.87 on average) were 58% off, and 86% had the right sign. So rev-vdW-DF2 missed our pass mark (0.2 eV and 25%, with differences under 50% off and 85% right in sign). RPBE met it. Trends between faces are barely tested. No measured case had a halogen, a precursor or a large ligand, or was on Mo or a silicide.", "Against 9 binding energies of H, O and small molecules on Ru, Rh and Ir, derived from measurements, the mean absolute error was 0.33 eV (29% of the mean size) in rev-vdW-DF2, 0.49 (43%) in r²SCAN+rVV10, 0.33 (29%) in optB88-vdW and 0.29 (25%) in RPBE. In rev-vdW-DF2, all of them were too strong. RPBE's error is mostly that of NH₃ and two alkanes, which it binds too weakly or not at all. In rev-vdW-DF2, 7 differences between them of over 0.2 eV (0.61 on average) were 25% off, and 100% had the right sign. So rev-vdW-DF2 missed our pass mark (0.2 eV and 25%, with differences under 50% off and 85% right in sign). Trends between faces are barely tested. No measured case had a halogen, a precursor or a large ligand, or was on Mo or a compound."], "this_network": {"fragments": 69, "steps": {"with a saddle": 126, "with no saddle on their lowest proposed path": 2, "with an estimated top": 3, "left out for want of a value": 1}, "layers": 11, "left_out": ["CH3OH* → CH3* + OH*"]}, "how_steps_are_given": "Each functional's list is the reaction energy and the barrier (electronic, in eV), and log10 of the rate constant per second at 200, 300 and 400 °C. All are for the bare face, and count from reactants that lie apart, so crowding changes them. A rate is the constant times each reactant's coverage, and a landing's is for one site at its dose's pressure. The bonds and the prefactor are rev-vdW-DF2's, and the prefactor goes with the electronic barrier at 300 °C. The lists of fastest steps rank only scissions, chosen transfers and desorption, and not additions or most other reverse steps, which may be faster.", "cycle": {"simulation": "rev-vdW-DF2's at 325 °C", "outcome": "self-limited growth", "its last cycle's balance for each Pt atom, to two figures, without traces but with side reactions, which an endless supply of gas can make huge": "Pt(acac)2(g) + 6.7 O2(g) → Pt(s) + 0.4 Hacac(g) + 6.8 CO2(g) + 0.087 C2H2(g) + 1.1 CO(g) + 3.2 H2(g) + 2.1 H2O(g)", "route": "One closed route along that cycle's net flows, for one unit of Pt. Others run beside it, so its net reaction needn't be the balance.", "net": {"reaction": "Pt(acac)2(g) + 8 O2(g) → Pt(s) + 10 CO2(g) + 7 H2(g)", "electronic energy, and free energy at 200, 300 and 400 °C with each gas at 1 bar, in eV": {"rev-vdW-DF2": [-31.23, -36.93, -37.87, -38.84], "r²SCAN+rVV10": [-30.24, -35.95, -36.89, -37.85], "optB88-vdW": [-31.35, -37.06, -38.0, -38.96], "RPBE": [-31.35, -37.05, -37.99, -38.96]}, "agreement": "The functionals agree on the sign at 300 °C, where they differ by up to 1.11 eV, or 3% of its mean size.", "by_other_methods": {"about": "Enthalpy at 298 K, partly from measurement. The gases and the solid's free atoms are in each method, in Gaussians, with rev-vdW-DF2's vibrations. The atoms condense by their elements' measured enthalpies of sublimation (CRC Handbook, 2000), and a compound forms from its elements in rev-vdW-DF2. It has no spin–orbit coupling, whose lowering of a heavy atom would put deposition further downhill. No rate or simulation uses it. Against the tabulated enthalpies of 12 reductions of gaseous halides and oxides by H₂, the mean absolute error was 0.46 eV (20% of the mean size) in ωB97M-V, 0.55 (23%) in ωB97M(2) and 0.35 (15%) in CCSD(T). So ωB97M-V missed our pass mark (0.5 eV and 15%). On the 26 reactions by which the slabs' methods were checked, the mean absolute error was 0.72 eV (21% of the mean size) in ωB97M-V, 0.85 (25%) in ωB97M(2) and 0.32 (9.4%) in CCSD(T). On the 3 that burn ligands, the mean absolute error was 1.68 eV (2.7% of the mean size) in ωB97M-V, 1.68 (2.7%) in ωB97M(2) and 0.32 (2.1%) in CCSD(T) (on the 1 that gave a value). No scored case had Rh or Ir.", "enthalpy_at_25_°C_eV": {"CCSD(T)": -34.25, "ωB97M-V": -33.6, "ωB97M(2)": -33.7}}}, "doses": [{"dose": "Pt(acac)2", "sum": "Pt(acac)2(g) + 4 O* → Pt(s) + 4 CO2(g) + 7 H2(g) + 6 C*", "steps": [{"step": "Pt(acac)2(g) → Pt(acac)2*", "rev-vdW-DF2": [-2.47, 0.0, 3.6, 3.6, 3.5], "r²SCAN+rVV10": [-3.2, 0.0, 3.6, 3.6, 3.5], "optB88-vdW": [-2.62, 0.0, 3.6, 3.6, 3.5], "RPBE": [0.64, 0.64, -11.1, -9.8, -8.8]}, {"step": "Pt(acac)2* → Pt(CH3C(O)CHC(CH2)O)(acac)* + H*", "rev-vdW-DF2": [-0.35, 0.69, 6.0, 7.0, 7.7], "r²SCAN+rVV10": [-0.57, 0.59, 7.0, 7.9, 8.5], "optB88-vdW": [-0.18, 0.86, 4.1, 5.5, 6.5], "RPBE": [0.06, 1.07, 1.9, 3.7, 4.9], "bonds_at_the_saddle": "C–H 1.46 Å", "log10_prefactor": 13.1}, {"step": "Pt(CH3C(O)CHC(CH2)O)(acac)* → Pt(acac)* + CH3C(O)CHC(CH2)O*", "note": "Its top is the highest of several saddles.", "rev-vdW-DF2": [0.57, 1.1, 4.0, 6.0, 7.4], "r²SCAN+rVV10": [0.66, 1.15, 3.4, 5.5, 7.0], "optB88-vdW": [0.58, 1.09, 4.1, 6.1, 7.5], "RPBE": [-0.47, 0.61, 9.2, 10.3, 11.1], "bonds_at_the_saddle": "Pt–O 3.10 Å", "log10_prefactor": 15.7}, {"step": "Pt(acac)* → Pt(CH3C(O)CHC(CH2)O)* + H*", "rev-vdW-DF2": [-0.24, 0.79, 4.6, 5.8, 6.6], "r²SCAN+rVV10": [-0.56, 0.58, 6.8, 7.6, 8.1], "optB88-vdW": [-0.11, 0.93, 3.1, 4.6, 5.6], "RPBE": [0.76, 1.76, -5.8, -2.8, -0.7], "bonds_at_the_saddle": "C–H 1.45 Å", "log10_prefactor": 12.7}, {"step": "Pt(CH3C(O)CHC(CH2)O)* → Pt* + CH3C(O)CHC(CH2)O*", "rev-vdW-DF2": [0.56, 0.97, 3.5, 5.2, 6.5], "r²SCAN+rVV10": [0.46, 1.0, 3.2, 5.0, 6.3], "optB88-vdW": [0.63, 1.0, 3.1, 5.0, 6.3], "RPBE": [0.55, 0.95, 3.7, 5.4, 6.6], "bonds_at_the_saddle": "Pt–O 3.02 Å", "log10_prefactor": 13.8}, {"step": "CH3C(O)CHC(CH2)O* → CH2C(O)CHC(CH2)O* + H*", "times": "2", "rev-vdW-DF2": [-0.08, 0.82, 5.0, 6.2, 7.1], "r²SCAN+rVV10": [-0.27, 0.74, 5.9, 7.0, 7.8], "optB88-vdW": [0.04, 0.94, 3.7, 5.2, 6.2], "RPBE": [0.34, 1.2, 0.9, 2.9, 4.3], "bonds_at_the_saddle": "C–H 1.45 Å", "log10_prefactor": 13.4}, {"step": "CH2C(O)CHC(CH2)O* → CH2C(O)CHC(CH)O* + H*", "times": "2", "rev-vdW-DF2": [0.14, 0.85, 5.7, 7.0, 8.0], "r²SCAN+rVV10": [0.17, 0.95, 4.7, 6.2, 7.4], "optB88-vdW": [0.23, 0.93, 4.9, 6.4, 7.5], "RPBE": [-0.01, 0.68, 7.5, 8.6, 9.4], "bonds_at_the_saddle": "C–H 1.53 Å", "log10_prefactor": 14.6}, {"step": "CH2C(O)CHC(CH)O* → CH2C(O)CHCO* + CH*", "times": "2", "rev-vdW-DF2": [-0.7, 0.82, 5.0, 6.4, 7.4], "r²SCAN+rVV10": [-0.83, 0.81, 5.1, 6.5, 7.5], "optB88-vdW": [-0.67, 0.91, 4.1, 5.6, 6.8], "RPBE": [-0.7, 0.93, 3.8, 5.4, 6.5], "bonds_at_the_saddle": "C–C 1.84 Å", "log10_prefactor": 13.6}, {"step": "CH2C(O)CHCO* → CH2C(CH)O* + CO*", "times": "2", "rev-vdW-DF2": [-0.48, 0.91, 5.0, 6.7, 7.9], "r²SCAN+rVV10": [-0.47, 1.04, 3.7, 5.6, 6.9], "optB88-vdW": [-0.45, 0.88, 5.4, 7.0, 8.1], "RPBE": [-0.73, 0.64, 7.9, 9.1, 9.9], "bonds_at_the_saddle": "C–C 2.17 Å", "log10_prefactor": 14.7}, {"step": "CH2C(CH)O* → CH2C(C)O* + H*", "times": "2", "rev-vdW-DF2": [-0.04, 0.49, 9.2, 9.9, 10.4], "r²SCAN+rVV10": [-0.17, 0.42, 10.0, 10.6, 11.0], "optB88-vdW": [0.06, 0.59, 8.1, 9.0, 9.6], "RPBE": [0.03, 0.58, 8.2, 9.1, 9.7], "bonds_at_the_saddle": "C–H 1.48 Å", "log10_prefactor": 14.2}, {"step": "CH2C(C)O* → CH2CO* + C*", "times": "2", "rev-vdW-DF2": [-0.34, 0.68, 6.0, 7.3, 8.1], "r²SCAN+rVV10": [-0.52, 0.62, 6.6, 7.7, 8.5], "optB88-vdW": [-0.31, 0.73, 5.4, 6.7, 7.7], "RPBE": [-0.22, 0.82, 4.5, 6.0, 7.1], "bonds_at_the_saddle": "C–C 1.99 Å", "log10_prefactor": 13.2}, {"step": "CH2CO* → CHCO* + H*", "times": "2", "rev-vdW-DF2": [-0.06, 0.71, 6.5, 7.6, 8.4], "r²SCAN+rVV10": [-0.18, 0.64, 7.2, 8.2, 8.9], "optB88-vdW": [0.07, 0.83, 5.2, 6.5, 7.5], "RPBE": [0.08, 0.85, 5.0, 6.4, 7.4], "bonds_at_the_saddle": "C–H 1.49 Å", "log10_prefactor": 13.8}, {"step": "CHCO* → CO* + CH*", "times": "2", "rev-vdW-DF2": [-1.0, 0.75, 6.0, 7.4, 8.3], "r²SCAN+rVV10": [-1.16, 0.69, 6.7, 7.9, 8.8], "optB88-vdW": [-0.95, 0.79, 5.6, 7.0, 8.0], "RPBE": [-0.95, 0.76, 5.9, 7.3, 8.2], "bonds_at_the_saddle": "C–C 1.87 Å", "log10_prefactor": 13.9}, {"step": "CO* + O* → CO2*", "times": "4", "rev-vdW-DF2": [-0.09, 1.02, 2.1, 4.0, 5.4], "r²SCAN+rVV10": [0.17, 1.14, 0.8, 3.0, 4.5], "optB88-vdW": [-0.21, 0.98, 2.5, 4.4, 5.7], "RPBE": [-0.72, 0.95, 2.9, 4.7, 6.0], "bonds_at_the_saddle": "O–C 1.96 Å", "log10_prefactor": 13.0}, {"step": "CO2* → CO2(g)", "times": "4", "rev-vdW-DF2": [0.17, 0.17, 12.3, 12.5, 12.6], "r²SCAN+rVV10": [0.26, 0.26, 11.4, 11.7, 11.9], "optB88-vdW": [0.23, 0.23, 11.7, 12.0, 12.2], "RPBE": [-0.1, 0.0, 13.0, 13.1, 13.1], "log10_prefactor": 14.0}, {"step": "CH* → C* + H*", "times": "4", "rev-vdW-DF2": [0.46, 1.2, 1.6, 3.6, 5.1], "r²SCAN+rVV10": [0.29, 1.1, 2.6, 4.5, 5.8], "optB88-vdW": [0.55, 1.3, 0.5, 2.8, 4.4], "RPBE": [0.61, 1.36, -0.1, 2.2, 3.9], "bonds_at_the_saddle": "C–H 1.54 Å", "log10_prefactor": 14.2}, {"step": "2 H* → H2*, with no saddle by assumption", "times": "7", "note": "Many starts of H2* fell apart as they relaxed on the learned potential PET-MAD, so the simulation lets it split and rejoin with no saddle, beside any path that has one. DFT didn't test that.", "reaction_energy_eV": {"rev-vdW-DF2": 0.86, "r²SCAN+rVV10": 1.13, "optB88-vdW": 0.69, "RPBE": 0.65}}, {"step": "H2* → H2(g)", "times": "7", "rev-vdW-DF2": [0.06, 0.06, 11.6, 11.6, 11.5], "r²SCAN+rVV10": [0.08, 0.08, 11.4, 11.4, 11.3], "optB88-vdW": [0.07, 0.07, 11.5, 11.5, 11.4], "RPBE": [-0.04, 0.0, 12.7, 12.4, 12.3], "log10_prefactor": 12.1}, {"step": "Pt* → Pt(s)", "reaction_energy_eV": {"rev-vdW-DF2": -1.16, "r²SCAN+rVV10": -1.13, "optB88-vdW": -1.11, "RPBE": -1.03}}]}, {"dose": "O2", "sum": "8 O2(g) + 6 C* → 6 CO2(g) + 4 O*", "steps": [{"step": "O2(g) → O2*", "times": "8", "rev-vdW-DF2": [-0.86, 0.0, 5.2, 5.1, 5.1], "r²SCAN+rVV10": [-0.94, 0.0, 5.2, 5.1, 5.1], "optB88-vdW": [-0.85, 0.0, 5.2, 5.1, 5.1], "RPBE": [-0.02, 0.0, 1.0, 1.2, 1.3]}, {"step": "O2* → 2 O*", "times": "8", "rev-vdW-DF2": [-1.83, 0.33, 9.8, 10.4, 10.8], "r²SCAN+rVV10": [-2.08, 0.36, 9.6, 10.2, 10.7], "optB88-vdW": [-1.83, 0.32, 9.9, 10.5, 10.9], "RPBE": [-1.62, 0.35, 9.6, 10.3, 10.7], "bonds_at_the_saddle": "O–O 2.05 Å", "log10_prefactor": 13.4}, {"step": "C* + O* → CO*", "times": "6", "rev-vdW-DF2": [-1.74, 1.81, -5.8, -2.5, -0.1], "r²SCAN+rVV10": [-1.47, 2.07, -8.6, -4.8, -2.1], "optB88-vdW": [-1.81, 1.81, -5.9, -2.5, -0.2], "RPBE": [-2.13, 1.73, -4.9, -1.8, 0.5], "bonds_at_the_saddle": "C–O 1.90 Å", "log10_prefactor": 13.4}, {"step": "CO* + O* → CO2*", "times": "6", "values": "as above"}, {"step": "CO2* → CO2(g)", "times": "6", "values": "as above"}]}]}, "competing_reactions": {"fastest_steps_of_each_reactant_and_ligand": {"Pt(acac)2*": [{"step": "Pt(acac)2* → Pt(CH3C(O)CHC(CH2)O)(acac)* + H*", "values": "as above"}, {"step": "Pt(acac)2* → Pt(acac)* + acac*", "note": "Its top is the highest of several saddles.", "rev-vdW-DF2": [0.47, 1.03, 4.3, 6.1, 7.5], "r²SCAN+rVV10": [0.54, 1.06, 3.9, 5.8, 7.2], "optB88-vdW": [0.58, 1.06, 4.0, 5.9, 7.3], "RPBE": [-0.31, 0.65, 8.4, 9.5, 10.3], "bonds_at_the_saddle": "Pt–O 3.32 Å", "log10_prefactor": 15.2}, {"step": "Pt(acac)2* + O* → Pt(CH3C(O)CHC(CH2)O)(acac)* + OH*", "rev-vdW-DF2": [-0.33, 0.86, 4.3, 5.7, 6.7], "r²SCAN+rVV10": [-0.42, 0.89, 3.9, 5.4, 6.5], "optB88-vdW": [-0.22, 0.89, 4.0, 5.5, 6.5], "RPBE": [-0.05, 0.92, 3.6, 5.2, 6.2], "bonds_at_the_saddle": "C–H 1.57 Å, H–O 1.09 Å", "log10_prefactor": 13.3}, {"step": "Pt(acac)2* → Pt(acac)2(g)", "rev-vdW-DF2": [2.47, 2.47, -5.4, -0.9, 2.2], "r²SCAN+rVV10": [3.2, 3.2, -13.3, -7.4, -3.3], "optB88-vdW": [2.62, 2.62, -7.1, -2.2, 1.1], "RPBE": [-0.64, 0.0, 13.0, 13.1, 13.1], "log10_prefactor": 20.8}], "O2*": [{"step": "O2* → 2 O*", "values": "as above"}, {"step": "O2* → O2(g)", "rev-vdW-DF2": [0.86, 0.86, 8.1, 9.6, 10.6], "r²SCAN+rVV10": [0.94, 0.94, 7.3, 8.9, 10.1], "optB88-vdW": [0.85, 0.85, 8.3, 9.8, 10.8], "RPBE": [0.02, 0.02, 13.0, 13.1, 13.1], "log10_prefactor": 17.2}], "acac*": [{"step": "acac* → CH3C(O)CHC(CH2)O* + H*", "rev-vdW-DF2": [-0.26, 0.74, 6.9, 8.1, 8.9], "r²SCAN+rVV10": [-0.45, 0.66, 7.8, 8.8, 9.5], "optB88-vdW": [-0.17, 0.82, 6.1, 7.4, 8.3], "RPBE": [-0.11, 0.92, 5.0, 6.5, 7.5], "bonds_at_the_saddle": "C–H 1.43 Å", "log10_prefactor": 14.5}, {"step": "acac* + O* → CH3C(O)CHC(CH2)O* + OH*", "rev-vdW-DF2": [-0.23, 0.92, 4.2, 5.7, 6.8], "r²SCAN+rVV10": [-0.3, 0.97, 3.6, 5.3, 6.4], "optB88-vdW": [-0.21, 0.91, 4.3, 5.8, 6.9], "RPBE": [-0.21, 0.9, 4.4, 5.9, 7.0], "bonds_at_the_saddle": "C–H 1.59 Å, H–O 1.10 Å", "log10_prefactor": 13.8}]}, "the_precursor_alone": {"about": "One dose and purge of the precursor on the clean face at 400 °C, in rev-vdW-DF2's simulation.", "gases_given_off_less_taken_up_per_nm2": {"H2(g)": 4.8, "CO(g)": 3.0, "Pt(acac)2(g)": -0.98, "Hacac(g)": 0.47, "C2H2(g)": 0.12}, "left_on_each_nm2": {"C*": 3.9, "C2*": 0.11}, "one_of_its_routes": "Pt(acac)2(g) → Pt(s) + 7/4 Hacac(g) + 1/2 CO(g) + 3/4 C*", "steps": [{"step": "Pt(acac)2(g) → Pt(acac)2*", "values": "as above"}, {"step": "Pt(acac)2* → Pt(CH3C(O)CHC(CH2)O)(acac)* + H*", "times": "1/4", "values": "as above"}, {"step": "Pt(CH3C(O)CHC(CH2)O)(acac)* → Pt(acac)* + CH3C(O)CHC(CH2)O*", "times": "1/4", "values": "as above"}, {"step": "Pt(acac)2* → Pt(acac)* + acac*", "times": "3/4", "values": "as above"}, {"step": "Pt(acac)* → Pt* + acac*", "rev-vdW-DF2": [0.57, 0.83, 4.2, 5.7, 6.7], "r²SCAN+rVV10": [0.36, 0.67, 5.9, 7.1, 7.9], "optB88-vdW": [0.7, 0.85, 3.9, 5.5, 6.5], "RPBE": [1.42, 1.49, -3.0, -0.4, 1.5], "bonds_at_the_saddle": "Pt–O 3.33 Å", "log10_prefactor": 12.9}, {"step": "CH3C(O)CHC(CH2)O* → CH2C(O)CHC(CH2)O* + H*", "times": "1/4", "values": "as above"}, {"step": "CH2C(O)CHC(CH2)O* → CH2C(O)CHC(CH)O* + H*", "times": "1/4", "values": "as above"}, {"step": "CH2C(O)CHC(CH)O* → CH2C(O)CHCO* + CH*", "times": "1/4", "values": "as above"}, {"step": "CH2C(O)CHCO* → CH2C(CH)O* + CO*", "times": "1/4", "values": "as above"}, {"step": "CH2C(CH)O* → CH2C(C)O* + H*", "times": "1/4", "values": "as above"}, {"step": "CH2C(C)O* → CH2CO* + C*", "times": "1/4", "values": "as above"}, {"step": "CH2CO* → CHCO* + H*", "times": "1/4", "values": "as above"}, {"step": "CHCO* → CO* + CH*", "times": "1/4", "values": "as above"}, {"step": "CO* → CO(g)", "times": "1/2", "rev-vdW-DF2": [1.92, 1.92, -3.7, -0.2, 2.2], "r²SCAN+rVV10": [2.15, 2.15, -6.1, -2.2, 0.5], "optB88-vdW": [1.82, 1.82, -2.6, 0.7, 2.9], "RPBE": [1.41, 1.41, 1.8, 4.3, 6.0], "log10_prefactor": 16.7}, {"step": "CH* → C* + H*", "times": "1/2", "values": "as above"}, {"step": "acac* + H* → Hacac*", "times": "7/4", "rev-vdW-DF2": [-0.29, 0.36, 10.2, 10.9, 11.4], "r²SCAN+rVV10": [-0.18, 0.54, 8.2, 9.3, 10.0], "optB88-vdW": [-0.33, 0.27, 11.2, 11.7, 12.0], "RPBE": [-0.3, 0.14, 12.5, 12.8, 13.0], "bonds_at_the_saddle": "O–H 1.31 Å", "log10_prefactor": 14.0}, {"step": "Hacac* → Hacac(g)", "times": "7/4", "rev-vdW-DF2": [1.22, 1.22, 6.8, 8.9, 10.4], "r²SCAN+rVV10": [1.67, 1.67, 2.0, 5.0, 7.0], "optB88-vdW": [1.22, 1.22, 6.8, 8.9, 10.4], "RPBE": [-0.52, 0.0, 13.0, 13.1, 13.1], "log10_prefactor": 19.6}, {"step": "Pt* → Pt(s)", "values": "as above"}]}, "by_thermodynamics": {"about": "Each reactant's most favourable overall reaction by itself or with the film, whatever its rate, among the calculated solids and this network's gases, by rev-vdW-DF2's free energy at 300 °C.", "Pt(acac)2": {"reaction": "Pt(acac)2(g) → Pt(s) + 9/2 C(s) + 2 CO2(g) + 7/2 CH4(g)", "electronic energy, and free energy at 200, 300 and 400 °C with each gas at 1 bar, in eV": {"rev-vdW-DF2": [-3.86, -6.95, -7.52, -8.09], "r²SCAN+rVV10": [-3.88, -6.97, -7.55, -8.11], "optB88-vdW": [-3.83, -6.92, -7.5, -8.06], "RPBE": [-3.96, -7.05, -7.63, -8.19]}, "agreement": "The functionals agree on the sign at 300 °C, where they differ by up to 0.13 eV, or 2% of its mean size."}, "O2": {"reaction": "3/2 Pt(s) + O2(g) → 1/2 Pt3O4(s)", "electronic energy, and free energy at 200, 300 and 400 °C with each gas at 1 bar, in eV": {"rev-vdW-DF2": [-1.89, -0.94, -0.76, -0.57], "r²SCAN+rVV10": [-2.03, -1.09, -0.9, -0.72], "optB88-vdW": [-2.13, -1.19, -1.0, -0.82], "RPBE": [-1.02, -0.08, 0.11, 0.29]}, "agreement": "The functionals disagree on the sign at 300 °C, where they differ by up to 1.11 eV, or 160% of its mean size."}}, "decomposition_in_the_gas": {"method": "Single points in Gaussian bases in our DFT code, on PBE0-D3(BJ) structures, for the single steps that a search with the learned potential OrbMol-v2 found likeliest. Saddles have transition-state theory's rates, and bonds that break without one a ceiling, from rejoining at every collision. The rates are for 10 Pa of the vapour in 100 Pa of N2, and are forward ones alone, so less is lost where the products rejoin. Surfaces, chains and routes of several steps aren't counted, and can be far faster. Against 5 measured rates of silanes' and aluminium alkyls' eliminations at high pressure, the rates were off by a mean factor of 18.1 in ωB97M-V, 19.8 in PBE0-D3(BJ) and 86.0 in r²SCAN-D4. As free-energy barriers, in ωB97M-V, 8 differences between them of over 0.2 eV (0.68 on average) were 29% off, and 100% had the right sign. So ωB97M-V missed our pass mark (tenfold, with differences under 50% off and 85% right in sign). No transition metal's rate was checked, nor the slowing at low pressure. These rates aren't in the simulation.", "Pt(acac)2": {"fastest_at_400_°C": "Pt(acac)2 → Pt(acac)(CH3) + CH3C(O)CHCO", "log10 of a ceiling on the calculated channels' forward rate per second at 200, 300 and 400 °C": {"ωB97M-V": [-11.1, -5.2, -1.1], "PBE0-D3(BJ)": [-12.0, -6.0, -1.7], "r²SCAN-D4": [-11.6, -5.7, -1.6], "ωB97M(2)": [-12.4, -6.3, -2.0], "CCSD(T)": [-11.7, -5.7, -1.5]}}, "O2": {"fastest_at_400_°C": "O2 → 2 O", "log10 of a ceiling on the calculated channels' forward rate per second at 200, 300 and 400 °C": {"ωB97M-V": [-48.3, -38.7, -32.0], "PBE0-D3(BJ)": [-49.1, -39.4, -32.5], "r²SCAN-D4": [-51.4, -41.2, -34.1], "ωB97M(2)": [-47.9, -38.4, -31.7], "CCSD(T)": [-45.8, -36.6, -30.2]}}}}, "simulated_growth": {"about": "Simulated every 25 °C. Growth is the metal's atoms a nm² in the last cycle, and counts from 0.15. It's unlimited, as in chemical vapour deposition, if it's over 30 or if a dose of the precursor by itself still deposits over a quarter as much after 200 to 1,900 s of it, on the shared steps, which lack any traps or routes that this cycle's add. That deposit may then still be changing, by tenfold or more. What one reactant deposits otherwise is named at about that share, and etching is a net loss of the metal. Such rates assume an endless supply of gas. Self-limited growth needn't be saturated, since the cycle may clear the residues that stop a reactant by itself. A window is where growth is self-limited, the metal's share of the deposit is within 9 at.% of the film's, the precursor doesn't go on depositing with its residues, and no foreign solid is named. One is named only if it's favoured at the end of every dose (in unlimited growth, of the precursor's), among the elements and the incomplete set of compounds, nearly all binary, that were calculated. The face also has to hold over one atom a nm² of each of its foreign elements, even if only in whole ligands, so a solid may be favoured within a window too. Of several, the one that gains most for each of its atoms is named, though another may be more stable. All four functionals put every checked deposition from a halide, a carbonyl or RuO4 too far uphill, by about half of its enthalpy's mean size, so a lack of growth, or etching, may be false even where they agree.", "doubt": "The precursor's carbon has no sink in the model's main runs, so any that stays shuts the face, and limits the growth by assumption. A lack of deposition by the precursor alone, or a window's upper end, is therefore no sign that it's stable. In the other limit, if its carbon can also become graphite with no barrier, which may be too easy, the precursor alone first goes on depositing at 175 °C in rev-vdW-DF2. Only bare C atoms and chains become graphite, so any other fragments can jam the face, and delay that by over 100 K. PtO2 leaves as fast as its vapour pressure in the model allows at 450 to 500 °C in optB88-vdW. That rate is an upper bound, and the pressure can be several powers of ten off, so any etching, onset or end of growth there is unsure. Up to 400 °C the film is etched as PtO2 in only some functionals (300 to 400 °C in RPBE), so that may be their error. At 300 °C that gas's vapour pressure is about 1e-11 Pa in rev-vdW-DF2, 1e-18 Pa in r²SCAN+rVV10, 1e-12 Pa in optB88-vdW and 1e2 Pa in RPBE.", "rev-vdW-DF2": {"outcomes": {"50 to 100 °C": "no growth of Pt, with solid C favoured", "125 to 225 °C": "self-limited growth, with solid C favoured", "250 to 550 °C": "self-limited growth", "575 °C": "no growth of Pt", "600 to 650 °C": "etching"}, "°C": [100, 150, 200, 250, 300, 350, 400], "Pt in a cycle": [0.064, 0.83, 1.2, 1.8, 1.7, 1.3, 1.0], "Pt from the precursor alone, with no sink for its carbon": [0, 0, 0, 0, 0, 0.0062, 0.0076], "Pt from the precursor alone, if its residues can form solids, and its carbon graphite, with no barrier": [0, 0.097, 10, 140, 1400, 9400, 38000], "C left in broken ligands by its first dose": [14, 10, 8.2, 9.2, 8.1, 5.5, 4.2], "at_100_°C_where_the_cycles_give_no_growth": {"left_on_each_nm2": {"O*": 5.9, "CH*": 4.3, "C*": 0.17}, "most_limiting_step": "CH* + OH* → CHOH*, in the dose and purge of O2. Its barrier on the bare face is 0.87 eV. Made ten times faster both ways, it raises the growth a few cycles later from 0.064 to 0.14, the most of 40 tried that pile up no residue. Over the last 20 of 200 more cycles the mean growth is 0.14 with that haste, and 0.063 without."}}, "r²SCAN+rVV10": {"outcomes": {"50 to 125 °C": "no growth of Pt, with solid C favoured", "150 to 300 °C": "self-limited growth, with solid C favoured", "325 to 650 °C": "self-limited growth"}, "°C": [100, 150, 200, 250, 300, 350, 400], "Pt in a cycle": [0, 0.33, 1.1, 1.4, 1.5, 1.7, 1.5], "Pt from the precursor alone, with no sink for its carbon": [0, 0, 0, 0, 0, 0.046, 0.16], "Pt from the precursor alone, if its residues can form solids, and its carbon graphite, with no barrier": [0, 0.28, 4.6, 66, 580, 3700, 17000], "C left in broken ligands by its first dose": [14, 14, 8.9, 11, 11, 9.6, 6.6], "at_125_°C_where_the_cycles_give_no_growth": {"left_on_each_nm2": {"O*": 6.0, "CC(O)CHC(O)O*": 2.0, "CH*": 1.0, "CH2C*": 0.67}, "most_limiting_step": "OH* + C* → COH*, in the dose and purge of O2. Its barrier on the bare face is 0.84 eV. Made ten times faster both ways, it raises the growth a few cycles later from 0.073 to 0.15, the most of 35 tried that pile up no residue. Over the last 20 of 200 more cycles the mean growth is 0.14 with that haste, and 0.072 without."}}, "optB88-vdW": {"outcomes": {"50 to 100 °C": "no growth of Pt, with solid C favoured", "125 to 225 °C": "self-limited growth, with solid C favoured", "250 to 350 °C": "self-limited growth", "375 to 525 °C": "unlimited growth, with solid C favoured", "550 °C": "no growth of Pt", "575 to 650 °C": "etching"}, "°C": [100, 150, 200, 250, 300, 350, 400], "Pt in a cycle": [0.041, 1.4, 2.4, 4.5, 4.8, 4.0, 3.7], "Pt from the precursor alone, with no sink for its carbon": [0, 0.0085, 0, 0, 0.048, 0.55, 1.2], "Pt from the precursor alone, if its residues can form solids, and its carbon graphite, with no barrier": [0, 0.018, 0.24, 39, 320, 6200, 60000], "C left in broken ligands by its first dose": [15, 14, 8.6, 9.8, 9.4, 6.2, 4.0], "at_100_°C_where_the_cycles_give_no_growth": {"left_on_each_nm2": {"O*": 5.7, "CH*": 1.2, "CH2C(O)CHC(CH)O*": 0.93, "CH3C(O)O*": 0.48}, "most_limiting_step": "CH* + OH* → CHOH*, in the dose and purge of O2. Its barrier on the bare face is 0.84 eV. Made ten times faster both ways, it raises the growth a few cycles later from 0.04 to 0.22, the most of 40 tried that pile up no residue. Over the last 20 of 200 more cycles the mean growth is 0.21 with that haste, and 0.02 without."}}, "RPBE": {"outcomes": {"50 to 275 °C": "no growth of Pt", "300 to 650 °C": "etching"}, "°C": [100, 150, 200, 250, 300, 350, 400], "Pt in a cycle": [0, 0, 0, -0.034, -0.22, -1.0, -3.1], "Pt from the precursor alone, with no sink for its carbon": [0, 0, 0, 0, 0, 0, 0], "Pt from the precursor alone, if its residues can form solids, and its carbon graphite, with no barrier": [0, 0, 0, 0, 0, 0, 0], "C left in broken ligands by its first dose": [0, 0, 0, 0, 0, 0, 0], "at_275_°C_where_the_cycles_give_no_growth": {"left_on_each_nm2": {"O*": 2.4}}}, "rev-vdW-DF2, if every adsorbate crowds every other": {"50 to 125 °C": "no growth of Pt, with solid C favoured", "150 to 175 °C": "self-limited growth, with solid C favoured", "200 to 275 °C": "no growth of Pt, with solid Pt3O4 favoured", "300 to 550 °C": "self-limited growth", "575 °C": "no growth of Pt", "600 to 650 °C": "etching"}}, "one_simulated_cycle": {"about": "Cycle 3 of rev-vdW-DF2's simulation at 325 °C, on each nm². Only the largest amounts are given.", "doses": [{"dose": "Pt(acac)2", "gases_given_off_less_taken_up": {"H2(g)": 4.9, "CO2(g)": 3.4, "CO(g)": 1.6, "Pt(acac)2(g)": -1.5, "H2O(g)": 1.1, "Hacac(g)": 0.61, "C2H2(g)": 0.13}, "left_after_its_purge": {"C*": 2.1, "CH2C*": 1.7, "CHC*": 0.48, "CH*": 0.27}}, {"dose": "O2", "gases_given_off_less_taken_up": {"O2(g)": -10, "CO2(g)": 6.9, "H2O(g)": 2.1, "H2(g)": 0.031, "CO(g)": 0.011}, "left_after_its_purge": {"O*": 4.5}}]}, "simulated_window_up_to_400_°C": {"rev-vdW-DF2": "250 to 400 °C", "r²SCAN+rVV10": "325 to 400 °C", "optB88-vdW": "250 to 350 °C", "RPBE": "none", "agreement": "The functionals disagree on whether there is one.", "rev-vdW-DF2, if every adsorbate crowds every other": "300 to 400 °C", "rev-vdW-DF2, if the steps whose tops weren't found have no barrier": "250 to 400 °C", "what the precursor's own deposition leaves of each window if its carbon can also become graphite with no barrier": {"rev-vdW-DF2": "none", "r²SCAN+rVV10": "none", "optB88-vdW": "none"}, "caveat": "Within rev-vdW-DF2's window, a long dose of the precursor by itself favours solid C. It might go on decomposing on that solid, which the model can't show, so a real window may end far lower.", "solids_within_a_cycle": "At 325 °C rev-vdW-DF2 favours solid C after Pt(acac)2, by 1.12 eV an atom; and Pt3O4 after O2, by 0.10 eV an atom. The model keeps such atoms on top, for another dose to remove, so a real film may be less pure, or that solid.", "self-limited growth, without the window's other conditions": {"rev-vdW-DF2": "125 to 400 °C", "r²SCAN+rVV10": "150 to 400 °C", "optB88-vdW": "125 to 350 °C", "RPBE": "none"}}}